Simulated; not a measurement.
{"formula": "ScVO4", "space_group": "I4_1/amd", "property": "vacancy", "of": {"defect": "V vacancy", "charge": 0}, "method": {"name": "r²SCAN supercell, relaxed in a fixed cell", "program": "dft", "known_error": "In 25 pure metals the vacancy's energy was 0.3 eV from the measured one on average and up to 1.1 eV off, and five vacancies other than O's in compounds with a gap were 0.2 to 1.1 eV too low; no alloy or metallic compound was checked, and of magnetic compounds only two oxides, whose O vacancies were 0.3 and 0.9 eV too high."}, "notes": ["Those differ slightly, which adds to the error of any difference between the runs, and can by itself fail a check.", "It is in a supercell of 96 atoms that repeats every 11.4 Å.", "In the compound the chemical potential of V is at most its element's, and wherever it is lower, the vacancy costs less by as much.", "Only the neutral defect was calculated, though in a crystal with a gap a charged one may cost less.", "The remaining notes are on the crystal's structure and ground state.", "In our tests on thirteen oxides of pentavalent V, the gap in r²SCAN was from 13% narrower than the measured one to 30% wider, and more often wider."], "values": {"formation_energy_with_its_atom_put_in_its_element_eV": 12.67, "the_same_with_no_atom_moved_eV": 16.75, "element_as": "bcc V (space group Im-3m)", "change_of_net_moment_muB": 1.0}, "structure": {"origin_choice": 2, "cell": {"a": 6.781, "c": 6.116}, "sites": [["Sc", "4a", 0, 0.75, 0.125], ["V", "4b", 0, 0.25, 0.375], ["O", "16h", 0, 0.0571, 0.197]], "relaxed_in": "r²SCAN", "starting_structure": "a measured one from the Crystallography Open Database"}, "ground_state": {"method": "r²SCAN", "program": "dft", "energy_above_hull_meV_per_atom": 0, "magnetic_order": "none"}, "notes_on_the_results": {"notes": ["Relaxing moves the nearest atoms: 4 O by between 0.74 Å inwards and 0.11 Å outwards. That counts only the distance from the site, and the whole move is up to 1.62 Å. The distances that shorten by 0.4 Å or more, to under 3.6 Å, are 1 O–Sc from 2.36 to 1.90 Å, 1 Sc–Sc from 3.72 to 3.24 Å, 1 O–O from 2.62 to 1.32 Å, 1 O–O from 2.86 to 1.37 Å, 1 O–V from 3.66 to 2.83 Å, 1 O–Sc from 4.48 to 3.12 Å and 4 more, which may include new bonds.", "The crystal's gap in r²SCAN is 3.02 eV, and the vacancy leaves 4.0 electrons in it, about 0.6 eV above the valence band, and 1.0 empty states in it, about 2.1 eV above the valence band. Further filled levels lie up to about 0.2 eV above the valence band.", "One Sc lies 7.4 Å away, about as far as the supercell reaches, yet its bond to one O, which is 7.0 Å from the defect, goes from 2.36 to 2.50 Å. So the distortion may be that of the defect and its copies together, and a lone one's may differ. A learned potential (PET-OMat) gave DFT its first guess. It also pushed the atoms around this vacancy to look for other minima, and found four low ones, of which DFT took the two lowest. One of those led DFT to the form that counts. Such a search can miss a still lower one. Four further starting structures for DFT had a new bond or two between the vacancy's anions. Those gave no clearly lower form. Also relaxed: the same site from another pushed guess, 0.87 eV higher (its largest move is O's 1.63 Å, its shortest new contact is O–O at 1.27 Å and its highest filled level lies about 0.9 eV above the valence band); the same site from a starting structure with bonded anions, 1.12 eV higher (its largest move is O's 0.63 Å, its shortest new contact is O–O at 1.38 Å and its highest filled level lies about 2.5 eV above the valence band); the same site from a starting structure with bonded anions, 1.24 eV higher (its largest move is O's 0.75 Å, its shortest new contact is O–O at 1.21 Å and its highest filled level lies about 1.1 eV above the valence band); the same site from a starting structure with bonded anions, 1.29 eV higher; the same site from a starting structure with bonded anions, 1.72 eV higher; the same site from the undistorted crystal, 3.83 eV higher."]}, "run_times": {"this_property": ["The learned potential PET-OMat, relaxations of a supercell with a vacancy (95 atoms, 1 defect position): 1.9 min on 16 vCPUs (AMD EPYC).", "r²SCAN relaxation in a fixed cell, 4 runs (4 k-points): from 97 s (96 atoms, 6 steps) to 12 min (95 atoms, spin-polarised, 7 steps) on 4 vCPUs (Intel Xeon), summing to 21 min.", "r²SCAN relaxation in a fixed cell, 11 runs (95 atoms, 4 k-points): from 26 s (7 steps) to 89 s (13 steps) on 16 vCPUs, summing to 10 min.", "r²SCAN single point, 8 runs: from 5 s (12 atoms, 32 k-points) to 5.1 min (95 atoms, 4 k-points, spin-polarised) on 4 vCPUs, summing to 21 min.", "r²SCAN single point, 11 runs (95 atoms, spin-polarised): from 32 s (4 k-points) to 5.3 min (3×3×3 k-mesh) on 16 vCPUs, summing to 12 min.", "r²SCAN single point, 2 runs (95 atoms, 4 k-points, spin-polarised): 2.2 to 2.5 min each on 16 vCPUs (AMD EPYC).", "Together these used 11 vCPU-hours.", "Its runs, timed or not, include those on the perfect crystal, but not any shared ones behind its element's energy."]}}